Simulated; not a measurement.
{"formula": "Hf4AuSnN2", "space_group": "P-6m2", "property": "relaxed structure and formation energy", "method": {"name": "r²SCAN", "program": "dft", "known_error": "On compounds other than oxides and halides in our tests, it missed measured formation enthalpies by 0.06 eV per atom and volumes by 1.6% on average. Its competing phases and elements may have used any of our builds. Put on one zero, their energies agreed within 0.13 meV per atom in nine of ten, but about one magnetic run in fifty ended in another state."}, "notes": ["A learned potential took the relaxation's first steps, and DFT finished it. No distortion of lower symmetry was looked for, except any that an order of spins or orbitals brings, so the crystal may be unstable against one.", "The values with spin–orbit coupling rest on a further run, with no atom moved. All the others leave it out.", "The hull is built from a list of measured and predicted phases of these elements, in the same method. Most of those were relaxed by a learned potential and then loosely by DFT, which in a few left the potential's cell as it was.", "In our tests the cohesive energies of 22 transition metals missed by 0.4 eV per atom on average, and a compound carries its elements' errors in proportion.", "The states at the Fermi level are averaged over about 0.1 eV.", "A label such as Hf1 counts that element's sites, in the structure's order.", "The formation energy is relative to hcp Hf, fcc Au, grey Sn and N₂ molecules.", "Our list of phases has no other structure of this formula, so none was compared."], "values": {"formation_energy_eV_per_atom": -1.149, "energy_above_hull_meV_per_atom": 70, "cohesive_energy_eV_per_atom": 6.36, "band_gap_eV": 0.0, "states_at_fermi_level_per_eV_per_atom": 0.34, "unenhanced_sommerfeld_coefficient_mJ_per_K2_per_mol_of_atoms": 0.8, "density_g_per_cm3": 13.54, "volume_Å3_per_atom": 16.21, "magnetic_order": "none", "formation_energy_with_spin_orbit_eV_per_atom": -1.157, "band_gap_with_spin_orbit_eV": 0.0, "states_at_fermi_level_with_spin_orbit_per_eV_per_atom": 0.32, "dimensions_of_bonding": 3, "is_polar": false, "nearest_neighbours_Å": {"Hf–N": 2.24, "Hf–Au": 2.89, "Hf–Sn": 3.02}, "neighbours": {"Hf1": "3 N at 2.28 Å, 3 Sn at 3.02 Å and 9 Hf (3 at 3.12 and 6 at 3.26 Å)", "Hf2": "3 N at 2.24 Å, 3 Au at 2.89 Å and 9 Hf (3 at 3.12 and 6 at 3.26 Å)", "Au": "6 Hf at 2.89 Å and 6 Au at 3.26 Å [anticuboctahedron]", "Sn": "6 Hf at 3.02 Å and 6 Sn at 3.26 Å [anticuboctahedron]", "N": "6 Hf (3 at 2.24 and 3 at 2.28 Å) [NHf₆ octahedron]"}, "lowest_mixture_of_other_formulas": [{"formula": "Hf2AuN", "space_group": "Cmcm", "share_of_atoms": 0.395, "formation_energy_eV_per_atom": -1.276, "structure_is_from": "Alexandria"}, {"formula": "Hf5Sn3N", "space_group": "P6_3/mcm", "share_of_atoms": 0.296, "formation_energy_eV_per_atom": -0.777, "structure_is_by_analogy": true}, {"formula": "HfN", "space_group": "P6_3/mmc", "share_of_atoms": 0.237, "formation_energy_eV_per_atom": -1.918, "structure_is_from": "OQMD"}, {"formula": "Hf3Au4Sn4", "space_group": "I-42m", "share_of_atoms": 0.072, "formation_energy_eV_per_atom": -0.431, "structure_is_from": "OQMD"}], "energy_above_that_mixture_meV_per_atom": 70}, "structure": {"cell": {"a": 3.258, "c": 14.109}, "sites": [["Hf", "2g", 0, 0, 0.3324], ["Hf", "2h", "1/3", "2/3", 0.1556], ["Au", "1a", 0, 0, 0], ["Sn", "1d", "1/3", "2/3", 0.5], ["N", "2i", "2/3", "1/3", 0.2413]], "relaxed_in": "r²SCAN", "before_relaxation": {"source": "a calculated one from the Open Quantum Materials Database", "space_group": "P-6m2", "cell": {"a": 3.26, "c": 14.189}, "sites": [["Hf", "2g", 0, 0, 0.3323], ["Hf", "2h", "1/3", "2/3", 0.1569], ["Au", "1a", 0, 0, 0], ["Sn", "1d", "1/3", "2/3", 0.5], ["N", "2i", "2/3", "1/3", 0.2424]]}}, "notes_on_the_results": {"notes": ["Through its 3 N, each Hf shares edges with 3 Hf, and corners with 9 Hf (Hf–N–Hf 91 to 178°). That count leaves out Au and Sn.", "The HfN in the mixture lies 39 meV per atom below a measured form, which is in space group Fm-3m (COD 1539063).", "No lower state came from starting with parallel spins."]}, "run_times": {"relaxation_and_ground_state": ["The learned potential PET-MAD, first guess at the structure, which DFT may not use (8 atoms): 13 s on 4 vCPUs (AMD EPYC).", "r²SCAN single point, 5 runs (8 atoms): from 13 s (363 k-points, light settings) to 34 s (900 k-points) on 4 vCPUs (Intel Xeon), summing to 1.8 min.", "r²SCAN relaxation (8 atoms, 363 k-points, 6 steps): 38 s on 4 vCPUs (Intel Xeon).", "r²SCAN relaxation (8 atoms, 900 k-points, 4 steps): 9 s on 16 vCPUs (AMD EPYC).", "r²SCAN single point with band energies (8 atoms, 432 k-points, bands at 150 k-points): 48 s on 4 vCPUs (Intel Xeon).", "r²SCAN single point with density of states (8 atoms, 162 k-points, 1,296-point k-mesh for the density of states): 31 s on 4 vCPUs (Intel Xeon).", "r²SCAN+SOC single point with density of states (8 atoms, 162 k-points, 1,296-point k-mesh for the density of states): 16 s on 16 vCPUs (AMD EPYC).", "Together these used 23 vCPU-minutes."]}}